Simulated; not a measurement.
{"formula": "Cs2SnI6", "space_group": "Fm-3m", "property": "the optical frequencies, with the atoms that move in each", "method": {"name": "lattice dynamics at Γ, starting from the crystal as relaxed in optB88-vdW", "program": "VASP 6.6.1", "run_in": "optB88-vdW", "as_run": ["VASP calculated the vibrations at Γ from displacements in optB88-vdW, for the relaxed crystal."], "in_general": "The harmonic frequencies at the zone centre of the primitive cell are calculated in the ground state's own method and magnetic order, for a metal or an insulator. They leave out the longitudinal shift, anharmonicity and the rest of the zone, so they can't show that a crystal is stable. Against 15 or more crystals' measurements, r²SCAN's and HSE06's highest frequency was typically 2 or 3% off, more if soft. Our DFT code gives the force constants, or VASP the forces on displaced atoms, from which our own scripts take them. The scripts impose the crystal's symmetry and the acoustic sum rule, and find the modes."}, "notes": ["VASP calculated the vibrations at Γ from displacements in optB88-vdW, for the relaxed crystal."], "caution": "Some of these results are doubtful; see the notes after them.", "structure": {"cell": {"a": 11.66}, "sites": [["Cs", "8c", 0.25, 0.25, 0.25], ["Sn", "4a", 0, 0, 0], ["I", "24e", 0.2499, 0, 0]], "relaxed_in": "optB88-vdW", "starting_structure": "a measured one from the Crystallography Open Database"}, "values": {"lowest_optical_vibration_at_Γ_in_cm⁻¹": 6, "highest_vibration_at_Γ_without_the_longitudinal_shift_in_cm⁻¹": 149}, "notes_on_the_results": {"notes": ["Optical vibrations at Γ in cm⁻¹, each with the element that has the largest share of its kinetic energy: 6 (×3, 100% I), 38 (×3, 92% Cs), 44 (×3, 74% Cs), 49 (×3, 100% I), 72 (×3, 92% I), 77 (×3, 84% I), 88 (×2, 100% I), 115 (100% I), 149 (×3, 70% Sn).", "The lowest frequency is too near zero to tell whether the crystal would distort, since for such a vibration a real one under 20 cm⁻¹ can't be told from an imaginary one.", "Each element's frequency in cm⁻¹, if one of its atoms moved in every primitive cell, all in step, with the other atoms held, as a root mean square over sites and directions: Cs 41, Sn 129 and I 69. The root mean square of all the frequencies at Γ, with the three acoustic ones as zero, is 74 cm⁻¹."], "on_the_method": {"caveats": ["The lowest frequency is too near zero to tell whether the crystal would distort, since for such a vibration a real one under 20 cm⁻¹ can't be told from an imaginary one."]}}, "run_times": {"this_calculation": ["VASP, optB88-vdW forces in one displaced cell for Γ phonons, 5 runs (9 atoms, 6×6×6 k-mesh): 3.1 to 5.5 min each on 16 vCPUs, summing to 20 min."]}}